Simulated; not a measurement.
{"formula": "Ba5Mg", "space_group": "C2/m", "property": "magnetic ground state among collinear orders", "method": {"name": "r²SCAN", "program": "dft", "known_error": "On metals with no moment on V to Ni or in an f shell in our tests, it told rightly whether a magnet has a net moment or is an antiferromagnet in 4 of 7, gave moments to 7 of 18 that have no magnetic order, and made weak magnets' moments several times too large. Its competing phases and elements may have used any of our builds. Put on one zero, their energies agreed within 0.13 meV per atom in nine of ten, but about one magnetic run in fifty ended in another state."}, "notes": ["The moments are spins alone, and a site's is that within a sphere whose radius is about 0.4 of its atom's shortest bond.", "A label such as Ba1 counts that element's sites, in the structure's order."], "caution": "Some of these results are doubtful; see the notes after them.", "values": {"magnetic_order": "antiferromagnetic", "kind_of_order_is_decided_in_this_method": true, "net_moment_μB_per_formula_unit": 0.0}, "structure": {"cell": {"a": 15.493, "b": 4.545, "c": 10.941, "beta": 113.39}, "sites": [["Ba", "2a", 0, 0, 0], ["Ba", "4i", 0.3363, 0, 0.2167], ["Ba", "4i", 0.365, 0, 0.6336], ["Mg", "2c", 0, 0, 0.5]], "relaxed_in": "r²SCAN", "starting_structure": "a calculated one, made by putting other elements into a structure from the Materials Project or the Crystallography Open Database and relaxing it with the learned potential PET-OMat"}, "ground_state": {"method": "r²SCAN", "program": "dft", "energy_above_hull_meV_per_atom": 7}, "notes_on_the_results": {"notes": ["By their coarse meshes of k-points, the list's energies can be several meV off.", "Spins are parallel out to 4.54 Å, and opposed in all of the Ba1–Ba1 pairs at 8.07 Å and in none at 9.09 Å. Only some starts reach its moments, and DFT often gives such a metal moments that the real one lacks, so this one's may not be real.", "This is the lowest state found from ten collinear starts. The list's distances and energies, per magnetic atom, are from rougher runs with fewer k-points, on the structure relaxed from parallel spins. With the two compared states relaxed and with the full k-points, this state lies 64 meV per magnetic atom below parallel spins. The list leaves out the state without moments, which lies at +177. The atoms that count as magnetic here are 1/5 of the Ba.", "This order ends lower than in the list, after a relaxation that strains the crystal by up to 3.2% and shifts atoms by up to 0.07 Å."]}}